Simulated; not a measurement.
{"material": "amorphous Si₅₄La₂₈P₁₈ oxide", "family": "silicate glasses and oxynitrides", "design": {"base": "Si", "second": "La", "second_percent": 28, "third": "P", "third_percent": 18, "fourth": null, "fourth_percent": 0, "nitrogen": 0}, "nominal_atomic_percent": {"La": 9.49, "O": 66.1, "P": 6.1, "Si": 18.31}, "method": "One cell of this glass, which learned potentials quenched from the melt and DFT then relaxed. One cell's values scatter about the glass's. Springs kept the hot anions from pairing. So fast a quench leaves more disorder than a real glass has, and the composition may really crystallise or unmix. VASP then calculated the cells in r²SCAN+rVV10 at one k-point, without spin. A cell counts as relaxed if no force is over 0.15 eV/Å. A learned potential proposes how the ions follow a strain or a field, and directions in which it slides are pinned. That can leave one cell's modulus a fifth too high. The moduli are Voigt's averages, an upper bound. Neighbours are counted within 1.32 times the cation's usual distance to its three nearest anions, and their means are over the cations. The mean bond length averages each kind of bond's median. The formation energy is from the elements' crystals and molecules, whose runs had their own cutoff and k-meshes, with no correction. The electrons' responses are plain r²SCAN's. The spectrum is of independent electrons on a finer mesh, with the empty bands raised by HSE06's shift. Tauc's line is fitted where α is 30,000 to 200,000 per cm, and no gap is given where it ends well below the cells' lowest transitions. The index is at 633 nm, from ε∞ in a finite field, with that spectrum's dispersion.", "check_against_measurements": {"summary": "Against measurements on dense films and bulk glasses of oxides and oxynitrides, this method's mean error, and its root-mean-square error in a change, were: density 1% low and 5% (45 cases); Young's modulus 18% low and 21% (29 cases); index 1% high and 3% (34 cases); dielectric constant κ 3% low and 37% (76 cases); Tauc gap 13% low and 23% (31 cases, and 1 with no value). Over amorphous materials of all sorts, they were 1% high and 2% for 50 bond lengths, and 1% high and 13% for 53 coordination numbers. No formation energy or thermal conductivity was compared.", "properties": {"density": {"bar": "met", "least_change_taken_as_resolved": "12%"}, "Young's modulus": {"bar": "missed, with an error in a change of 21% (23% among films), against a bar of 11% and 64% for predicting no change", "least_change_taken_as_resolved": "26%"}, "refractive index": {"bar": "missed, with an error in a change of 4.1% among films, against a bar of 3.5% and 19% for predicting no change", "least_change_taken_as_resolved": "7%"}, "dielectric constant κ": {"bar": "missed, with an error in a change of 37% (45% among films), against a bar of 15% and 90% for predicting no change", "least_change_taken_as_resolved": "57%"}, "Tauc gap": {"bar": "missed, with an error in a change of 23%, against a bar of 9% and 39% for predicting no change", "least_change_taken_as_resolved": "26%"}, "mean bond length": {"bar": "missed, with an error in a change of 2.7% among films, against a bar of 2% and 22% for predicting no change", "least_change_taken_as_resolved": "4%"}, "mean coordination number": {"bar": "missed, with an error in a change of 13% (15% among films), against a bar of 10% and 69% for predicting no change", "least_change_taken_as_resolved": "17%"}}}, "atoms_in_the_cell": {"La": 10, "O": 68, "P": 6, "Si": 19}, "density_g_per_cm3": 3.468, "youngs_modulus_gpa": 52.017, "mean_coordination": 4.743, "mean_bond_length_angstrom": 1.974, "formation_energy_ev_per_atom": -3.115, "static_dielectric_constant": 8.274, "refractive_index": 1.631, "tauc_gap_ev": 6.419, "bulk_modulus_gpa": 39.567, "shear_modulus_gpa": 20.305, "electronic_dielectric_constant": 2.625, "hse06_gap_between_levels_at_gamma_ev": 5.321, "failures": [], "structure_from_the_learned_potential": {"cubic_cell_side_angstrom": 11.415, "positions_angstrom": {"La": [[4.697, 4.536, 0.176], [8.461, 10.103, 2.373], [8.714, 5.212, 10.381], [4.833, 7.582, 3.016], [2.785, 7.501, 7.297], [7.687, 4.804, 5.261], [2.649, 3.556, 7.969], [0.028, 4.265, 5.296], [4.358, 2.263, 3.919], [7.459, 1.409, 9.882]], "O": [[1.21, 8.573, 9.179], [1.442, 11.354, 0.766], [6.037, 2.46, 5.458], [11.311, 0.885, 4.956], [8.079, 3.268, 2.632], [10.678, 1.366, 7.657], [6.652, 1.221, 7.853], [8.333, 9.04, 4.62], [10.886, 0.071, 2.475], [1.894, 0.679, 3.207], [5.735, 3.29, 2.127], [1.955, 0.783, 7.726], [4.105, 9.301, 1.707], [10.084, 3.988, 1.054], [1.231, 4.314, 1.619], [1.206, 9.512, 2.67], [5.096, 2.189, 10.721], [4.32, 5.76, 8.096], [10.597, 2.572, 3.231], [9.388, 3.125, 6.411], [2.167, 6.837, 10.906], [5.707, 8.782, 11.037], [3.295, 9.757, 7.459], [3.802, 1.618, 1.409], [6.113, 7.362, 8.443], [10.162, 8.578, 2.187], [3.471, 7.005, 5.018], [0.878, 6.925, 2.117], [3.383, 5.816, 1.867], [6.7, 7.089, 4.764], [0.045, 3.646, 7.671], [0.492, 0.376, 9.805], [4.741, 11.215, 11.256], [4.274, 4.497, 4.418], [7.786, 7.29, 10.964], [0.189, 4.968, 10.706], [2.114, 2.384, 5.154], [6.708, 5.236, 7.244], [9.822, 5.807, 6.052], [5.692, 6.544, 0.74], [8.775, 0.605, 3.822], [3.127, 9.271, 10.672], [1.773, 5.288, 3.858], [1.593, 5.846, 8.551], [2.221, 11.082, 5.472], [6.216, 5.152, 9.666], [9.287, 3.049, 8.977], [11.103, 7.798, 7.296], [8.353, 10.096, 0.019], [7.324, 3.566, 0.238], [9.121, 0.075, 9.413], [0.611, 8.758, 0.296], [8.488, 7.673, 7.28], [9.791, 5.974, 8.719], [9.699, 4.913, 3.657], [10.022, 8.98, 9.501], [2.237, 5.075, 6.226], [4.694, 2.978, 7.688], [0.522, 2.361, 0.045], [6.517, 9.011, 6.463], [2.68, 4.314, 10.356], [4.359, 0.71, 6.474], [0.057, 10.328, 7.655], [2.825, 1.308, 10.52], [6.951, 8.296, 1.766], [7.186, 1.293, 1.281], [7.515, 9.519, 8.941], [5.893, 9.379, 4.116]], "P": [[10.139, 2.843, 7.719], [6.62, 7.738, 0.394], [4.143, 1.243, 0.002], [5.824, 5.813, 8.337], [7.05, 2.761, 1.532], [6.933, 8.64, 4.966]], "Si": [[7.203, 8.438, 7.823], [9.638, 3.73, 2.617], [3.078, 5.439, 4.892], [1.639, 5.531, 10.09], [10.266, 1.003, 3.699], [8.785, 10.006, 9.908], [3.067, 11.202, 6.863], [9.814, 6.76, 7.334], [0.264, 8.408, 1.865], [1.513, 0.94, 4.785], [0.214, 3.866, 0.481], [5.542, 1.849, 6.906], [11.215, 8.946, 8.443], [1.291, 1.013, 11.021], [0.421, 0.374, 8.196], [1.777, 8.403, 10.692], [1.039, 11.065, 2.291], [4.402, 9.621, 0.201], [1.858, 5.669, 2.275]]}}, "structure_relaxed_by_dft": {"cubic_cell_side_angstrom": 11.524, "positions_angstrom": {"La": [[4.802, 4.66, 0.102], [8.715, 10.039, 2.386], [8.894, 5.351, 10.544], [4.743, 7.787, 3.038], [2.757, 7.442, 7.406], [8.066, 5.413, 5.404], [2.701, 3.518, 8.102], [0.144, 4.218, 5.319], [4.269, 2.374, 3.685], [7.495, 1.638, 9.737]], "O": [[1.202, 8.664, 9.383], [1.527, 11.519, 0.7], [5.424, 1.494, 5.277], [11.482, 0.769, 4.925], [8.168, 3.194, 2.541], [10.562, 1.419, 7.728], [6.698, 1.378, 7.733], [8.279, 9.154, 4.629], [11.093, 0.117, 2.4], [1.976, 0.781, 3.194], [5.828, 3.318, 1.967], [1.73, 0.79, 7.758], [4.179, 9.549, 1.695], [10.197, 4.014, 1.118], [1.162, 4.475, 1.751], [1.35, 9.736, 2.716], [5.083, 2.258, 10.58], [4.392, 5.719, 8.329], [10.666, 2.559, 3.31], [9.532, 3.344, 6.479], [2.216, 6.876, 11.029], [5.854, 9.046, 11.193], [2.761, 9.694, 7.453], [3.775, 1.799, 1.174], [6.232, 7.314, 8.465], [10.483, 8.549, 2.353], [3.562, 7.018, 5.135], [1.284, 7.138, 2.31], [3.522, 5.695, 1.925], [6.679, 7.233, 4.802], [0.115, 3.596, 7.748], [0.33, 0.63, 9.927], [4.684, 11.41, 11.251], [4.409, 4.506, 4.527], [7.755, 7.292, 11.182], [0.212, 5.032, 10.882], [1.985, 2.514, 5.138], [6.659, 5.193, 7.2], [10.269, 5.978, 6.121], [5.52, 6.812, 0.681], [8.945, 0.473, 3.759], [3.238, 9.289, 10.768], [1.917, 5.289, 3.964], [1.566, 5.866, 8.686], [2.479, 11.414, 5.499], [6.429, 5.121, 9.687], [9.401, 3.226, 9.04], [11.217, 8.01, 7.462], [8.483, 9.94, 0.106], [7.446, 3.724, 0.167], [8.989, 0.033, 9.639], [0.758, 8.832, 0.407], [8.554, 7.507, 7.189], [9.957, 6.098, 8.825], [9.769, 4.902, 3.704], [10.157, 9.093, 9.735], [2.339, 5.076, 6.349], [4.579, 2.907, 7.336], [0.626, 2.457, 0.181], [6.634, 9.073, 6.573], [2.72, 4.354, 10.504], [4.309, 0.326, 7.412], [11.405, 10.503, 7.896], [2.784, 1.363, 10.447], [6.954, 8.351, 1.858], [7.27, 1.378, 0.994], [7.723, 9.377, 9.016], [5.773, 9.479, 4.286]], "P": [[10.235, 2.961, 7.779], [6.611, 7.883, 0.444], [4.127, 1.343, 11.318], [5.915, 5.762, 8.387], [7.156, 2.812, 1.387], [6.89, 8.78, 5.032]], "Si": [[7.339, 8.371, 7.862], [9.699, 3.702, 2.667], [3.217, 5.431, 5.024], [1.668, 5.561, 10.23], [10.421, 0.945, 3.676], [8.828, 10.027, 10.086], [2.875, 11.228, 7.075], [10.062, 6.865, 7.441], [0.485, 8.522, 1.995], [1.567, 1.004, 4.793], [0.228, 3.952, 0.575], [5.334, 1.533, 6.899], [11.338, 9.099, 8.666], [1.289, 1.116, 11.106], [0.221, 0.474, 8.32], [1.861, 8.457, 10.847], [1.152, 11.264, 2.249], [4.469, 9.815, 0.169], [2.004, 5.706, 2.389]]}}, "run_times": ["melt and quench on the learned potential PET-MAD-S 1.6 (with VASP's single points, to correct its pressure), 6 runs (100 to 103 atoms): 8,355 to 10,329 s each on 4 vCPUs (AMD EPYC).", "r²SCAN+rVV10 relaxation in VASP, 6 runs (100 to 103 atoms): 371 to 2,087 s each on 16 vCPUs (AMD EPYC, Intel Xeon).", "r²SCAN response to a field in VASP, 4 runs (100 to 103 atoms): 1,407 to 3,422 s each on 16 vCPUs (AMD EPYC, Intel Xeon).", "r²SCAN response to a field in VASP (again, by damped steps, as the Born charges had missed their sum rule), 2 runs (100 to 103 atoms): 2,242 to 2,779 s each on 16 vCPUs (AMD EPYC).", "r²SCAN+rVV10 force constants in VASP, 4 runs (100 to 103 atoms): 623 to 919 s each on 16 vCPUs (AMD EPYC).", "r²SCAN+rVV10 elastic constants in VASP, with no result: 1,424 s on 16 vCPUs (AMD EPYC).", "HSE06 levels in VASP, 4 runs (100 to 103 atoms): 280 to 400 s each on 16 vCPUs (AMD EPYC, Intel Xeon).", "r²SCAN optical spectrum in VASP, 4 runs (100 to 103 atoms): 727 to 983 s each on 16 vCPUs (AMD EPYC, Intel Xeon).", "r²SCAN+rVV10 elastic constants in VASP, 5 runs (101 to 103 atoms): 1,100 to 1,972 s each on 16 vCPUs (AMD EPYC, Intel Xeon)."]}